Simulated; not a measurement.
{"formula": "C16H6S6", "space_group": "P2_1/c", "property": "orbital make-up of the electronic states", "method": {"name": "r²SCAN+rVV10, with Löwdin's projections of the states", "program": "our DFT code", "known_error": "In our tests on 61 crystals, our DFT code and VASP agreed within 0.05 eV on a centre and 1 point on a share nine times in ten, but another choice of orbitals often changes a share by 10 to 60% of itself, and typically moves a centre by 0.1 eV, or by 0.3 for an early metal's d and 0.7 for a metal's p."}, "notes": ["Our DFT code projects the states on free atoms' orbitals, made orthogonal by Löwdin's method, and our own script averages over energy, so counts and shares are approximate.", "A shell's centre is the mean energy of the middle 80% of its filled states, over all its element's atoms, and its marks are the means around their 10% and 90% points. Its count includes its share of the bonds, so a formally empty shell has one too.", "Energies are from the valence-band top, and states are counted down to −12 eV, or −17 for C 2p and S 3p. A shell may have gaps between its marks, so its centre is a mean and needn't be a level. Weight in a distant band can pull a mark far out, and the centre too.", "The shares of the highest filled and the lowest empty state are means over any states that are degenerate with them. Those within 0.3 eV can differ, since a flatter band nearby can outweigh that state.", "The rest of the states lies in shells that aren't named, such as most elements' outer s, or in no orbital, as between the atoms.", "The remaining notes are on the crystal's structure and ground state.", "In a crystal of molecules, the gap in r²SCAN+rVV10 was typically 35 to 45% narrower than by G₀W₀ in our tests."], "structure": {"cell": {"a": 11.614, "b": 3.864, "c": 17.109, "beta": 112.64}, "sites": [["C", "4e", 0.063, 0.0469, 0.0054], ["C", "4e", 0.118, -0.0039, 0.9448], ["C", "4e", 0.1483, 0.2016, 0.0769], ["C", "4e", 0.206, 0.5917, 0.3357], ["C", "4e", 0.2409, 0.1114, 0.9713], ["C", "4e", 0.2536, 0.6447, 0.272], ["C", "4e", 0.2914, 0.0612, 0.9091], ["C", "4e", 0.3738, 0.5277, 0.2975], ["H", "4e", 0.1351, 0.2214, 0.6335], ["H", "4e", 0.2039, 0.7687, 0.2116], ["H", "4e", 0.4345, 0.5395, 0.2631], ["S", "4e", 0.064, 0.6756, 0.3433], ["S", "4e", 0.2907, 0.2189, 0.5719], ["S", "4e", 0.4301, 0.1419, 0.8986]], "relaxed_in": "r²SCAN+rVV10", "starting_structure": "a measured one from the Crystallography Open Database"}, "values": {"filled_shells": {"C 2p": {"electrons_per_atom": 3.1, "centre_eV": null, "lower_mark_eV": null, "upper_mark_eV": -1.3}, "H 1s": {"electrons_per_atom": 0.7, "centre_eV": -7.26, "lower_mark_eV": -10.5, "upper_mark_eV": -4.7}, "S 3p": {"electrons_per_atom": 3.9, "centre_eV": -4.38, "lower_mark_eV": -9.1, "upper_mark_eV": -1.1}}, "shares_within_0.3_eV_of_the_valence_band_top_percent": {"C 2p": 84, "S 3p": 14, "the rest": 2}, "shares_within_0.3_eV_of_the_conduction_band_bottom_percent": {"C 2p": 70, "S 3p": 22, "H 1s": 1, "the rest": 7}, "shares_of_the_highest_filled_state_percent": {"C 2p": 74, "S 3p": 24, "the rest": 2}, "shares_of_the_lowest_empty_state_percent": {"C 2p": 72, "S 3p": 22, "the rest": 6}}, "ground_state": {"method": "r²SCAN+rVV10", "program": "our DFT code", "energy_above_hull_meV_per_atom": 234, "magnetic_order": "none"}, "notes_on_the_results": {"notes": ["Part of C 2p lies far down, among the s bands, which pull its lower mark down to −13.0 eV, and can pull its centre too, which comes out at −6.18 eV, so neither is given as a value."]}, "run_times": {"this_property": ["Our DFT code, r²SCAN+rVV10 single point with density of states (56 atoms, 63 k-points, 280-point k-mesh for the density of states): 2.6 min on 16 vCPUs (Intel Xeon)."]}}